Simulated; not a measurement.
{"formula": "Hg3AsS4Cl", "space_group": "P6_3mc", "property": "relaxed structure and ground state", "method": {"name": "PBE0", "program": "dft", "in_general": "The crystal is relaxed with density functional theory in a plane-wave PAW code, using PBE0, a hybrid functional with a quarter of exact exchange, with spin. DFT starts from a learned potential's guess (PET-MAD or PET-OMat) where that lies near the starting structure, and from the starting structure too where the guess goes far. A few collinear magnetic orders are tried wherever a moment survives, and the relaxation keeps the starting symmetry unless such an order lowers it. All this is at 0 K, for perfectly ordered crystals, without zero-point energy, spin–orbit coupling, a Hubbard U or long-range dispersion forces. Here r²SCAN relaxes each crystal first and searches its magnetic orders. PBE0 then relaxes it again on a coarser k-mesh, and its energy is corrected to the usual mesh by the change that r²SCAN shows between the two. In HSE06, where we tested it, that leaves an error of about 2 meV per atom in an insulator, and up to 20 in a metal. Where both functionals give a crystal no moments and a gap of over 0.15 eV, and r²SCAN shows that the coarser mesh displaces its structure, that is corrected in the same way.", "caveats": ["Here k is in the reciprocal axes of the conventional cell. PBE0 is meant for wide gaps. In our tests, those that it put under 5 eV were 0.5 eV too wide on average, though ZnO's and AgCl's were a little too narrow."]}, "values": {"volume_Å3_per_atom": 26.29, "density_g_per_cm3": 5.9, "formation_energy_eV_per_atom": -0.325, "band_gap_eV": 3.19, "least_direct_gap_eV": 3.52, "magnetic_order": "none"}, "structure": {"cell": {"a": 7.488, "c": 9.747}, "sites": [["Hg", "6c", 0.4982, 0.5018, 0], ["As", "2a", 0, 0, 0.0105], ["S", "2b", "1/3", "2/3", 0.1241], ["S", "6c", 0.149, 0.851, 0.3882], ["Cl", "2b", "1/3", "2/3", 0.6949]], "relaxed_in": "PBE0", "starting_structure": "a measured one from the Crystallography Open Database", "before_relaxation": {"space_group": "P6_3mc", "cell": {"a": 7.431, "c": 9.003}, "sites": [["Hg", "6c", 0.4959, 0.5041, 0], ["As", "2a", 0, 0, 0.0227], ["S", "2b", "1/3", "2/3", 0.1387], ["S", "6c", 0.1486, 0.8514, 0.3859], ["Cl", "2b", "1/3", "2/3", 0.7193]]}}, "measured": ["Measured at an unlisted temperature: a = 7.431 Å and c = 9.003 Å (Inorganic Chemistry, 2000; COD 4321633). The relaxed volume is 9.9% larger. In the measured cell, the relaxed fractional coordinates put every atom within 0.18 Å of its measured place."], "notes_on_the_results": {"notes": ["Relaxed Hg₃AsS₄Cl: space group P6_3mc, 18 atoms in the primitive cell, 26.29 Å³ per atom, 5.90 g/cm³", "Neighbours: Hg has 3 S (1 at 2.46 and 2 at 2.54 Å) and 1 Cl at 2.89 Å [HgS₃Cl, with angles of 89, 109, 110 and 123°]. As has 3 S at 2.27 Å [AsS₃ trigonal pyramid]. S1 has 3 Hg at 2.46 Å. S2 has 1 As at 2.27 Å and 2 Hg at 2.54 Å. Cl has 3 Hg at 2.89 Å. The shortest Hg–Hg distance is 3.70 Å.", "The strongest bonds, judged by their lengths, form layers, and the shortest contact between those is S–S at 3.51 Å.", "Formation energy: −0.325 eV per atom, from bcc Hg (space group Im-3m; PBE0 puts this form 18 meV per atom lower than α-Hg), grey As (space group R-3m), orthorhombic S₈ (space group Fddd) and Cl₂ molecules.", "Magnetism: no moments.", "r²SCAN had relaxed the crystal to 25.14 Å³ per atom.", "Band gap (PBE0): 3.19 eV, indirect, from K to a point near k = (0, 0, 0.13). The least direct gap is 3.52 eV, at a point near k = (0, 0, 0.13). On this structure r²SCAN's gap is 1.90 eV, and its least direct gap is 2.19 eV. Here k is in the reciprocal axes of the conventional cell. PBE0 is meant for wide gaps. In our tests, those that it put under 5 eV were 0.5 eV too wide on average, though ZnO's and AgCl's were a little too narrow."]}, "run_times": {"this_calculation": ["The learned potential PET-MAD, first guess at the structure, which DFT may not use (18 atoms): 10 s on 4 vCPUs (AMD EPYC).", "r²SCAN single point, 3 runs (18 atoms): from 16 s (18 k-points) to 28 s (100 k-points) on 4 vCPUs (AMD EPYC), summing to 62 s.", "r²SCAN relaxation (18 atoms, 3×3×3 k-mesh, 6 steps): 17 s on 4 vCPUs (AMD EPYC).", "r²SCAN relaxation (18 atoms, 100 k-points, 2 steps): 10 s on 16 vCPUs (AMD EPYC).", "PBE0 relaxation (18 atoms, 18 k-points, 7 steps): 3.4 min on 16 vCPUs (Intel Xeon).", "r²SCAN single point with band energies (18 atoms, 3×3×3 k-mesh, bands at 34 k-points): 12 s on 16 vCPUs (AMD EPYC).", "r²SCAN single point with band energies (18 atoms, 3×3×3 k-mesh, bands at 10 k-points): 18 s on 4 vCPUs (AMD EPYC).", "PBE0 single point with band energies (18 atoms, 3×3×3 k-mesh, bands at 1 k-point): 51 s on 16 vCPUs (AMD EPYC).", "Together these used 80 vCPU-minutes."]}}